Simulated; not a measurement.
{"formula": "YbRu2", "space_group": "P6_3/mmc", "property": "magnetic ground state among collinear orders", "method": {"name": "r²SCAN", "program": "dft", "known_error": "On compounds of Ce, Yb and the actinides in our tests, it told rightly whether a magnet has a net moment or is an antiferromagnet in 29 of 41, and gave moments to 30 of 43 that have no magnetic order."}, "notes": ["The moments are spins alone, and a site's is that within a sphere whose radius is about 0.4 of its atom's shortest bond.", "A label such as Ru1 counts that element's sites, in the structure's order.", "The values with spin–orbit coupling rest on a further run, with no atom moved and the spins started along c. All the others leave it out.", "One compound that might be among its lowest competing phases, Yb₇Ru₃ (structure by analogy, space group Pnma, with 40 atoms in its primitive cell), went uncalculated, so the energy above the hull may be too low.", "r²SCAN binds trivalent Yb too weakly, by about 0.6 eV for each Yb atom beyond its usual error, and divalent YbCl₂ by 0.4, in our tests against measurement. It also puts Yb's filled 4f levels too high, which narrows the gap of a compound of divalent Yb or closes it."], "caution": "Some of these results are doubtful; see the notes after them.", "structure": {"cell": {"a": 5.215, "c": 8.784}, "sites": [["Yb", "4f", "1/3", "2/3", 0.0661], ["Ru", "2a", 0, 0, 0], ["Ru", "6h", 0.8287, 0.6574, 0.25]], "relaxed_in": "r²SCAN", "starting_structure": "a calculated one from the Materials Project"}, "values": {"magnetic_order": "ferromagnetic", "kind_of_order_is_decided_in_this_method": false, "net_moment_μB_per_formula_unit": 1.08, "magnetisation_T": 0.24, "site_moments_μB": {"Yb": 0.42, "Ru1": 0.26, "Ru2": 0.37}, "spin_polarisation_at_fermi_level_percent": -41, "with_spin_orbit": {"sizes_of_spin_moments_μB": {"Yb": 0.26, "Ru": {"from": 0.25, "to": 0.36}}, "net_spin_moment_μB_per_formula_unit": 0.9}, "without_it_on_the_same_k_points": {"sizes_of_spin_moments_μB": {"Yb": 0.42, "Ru": {"from": 0.24, "to": 0.34}}, "net_spin_moment_μB_per_formula_unit": 1.02}, "list_of_orders": [{"order": "parallel spins", "energy_meV_per_magnetic_atom": -0.8}, {"order": "parallel spins (0.5 μB on Ru)", "energy_meV_per_magnetic_atom": 0}, {"order": "spins opposed in none of the Ru2–Ru2 pairs at 4.63 Å, half of the Yb–Yb pairs at 3.23 Å and none at 5.23 Å", "energy_meV_per_magnetic_atom": 1.4}]}, "ground_state": {"method": "r²SCAN", "program": "dft", "energy_above_hull_meV_per_atom": 0}, "notes_on_the_results": {"notes": ["By their coarse meshes of k-points, the list's energies can be several meV off.", "The polarisation is averaged over about 0.1 eV, and is negative since it favours the minority spin.", "Learned potentials relaxed some other structures of this formula and put them higher, and DFT didn't calculate them, so one may still be lower.", "The magnetic order is undecided, since the lowest states are too close to rank with confidence. One of them has opposed spins and no net moment, and the values are for another. DFT often gives a metal weak moments that the real one lacks, so this one's may not be real.", "This is the lowest state found from 41 collinear starts. The list's distances and energies, per Yb or Ru atom, are from rougher runs with fewer k-points, on the structure relaxed from parallel spins. The lowest of them is this state. The list leaves out further states, from +2.5 up.", "Spin–orbit coupling takes the ground state's density of states at the Fermi level from 1.71 to 2.35 per eV per atom. So large a change may come from a sharp peak, and is then unreliable."]}}